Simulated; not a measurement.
{"formula": "ThB12", "space_group": "Fm-3m", "property": "electric field gradients and quadrupole couplings", "method": {"name": "r²SCAN", "program": "dft", "known_error": "In our tests on 74 crystals, 83 quadrupole couplings of various elements lay typically 10% from the measured ones, and within 25% four times in five, though small ones can be far off."}, "notes": ["The gradients are for atoms at rest. Vzz is the tensor's principal value of largest size. A coupling is the size of eQVzz/h, for the isotope's tabulated quadrupole moment Q (Stone, IAEA, INDC(NDS)-0833, 2021).", "Spin–orbit coupling is left out, which can move the gradients at and beside Th. In our tests it moved some heavy elements' by next to nothing, and Bi's in Bi₂Se₃ by over half."], "caution": "Some of these results are doubtful; see the notes after them.", "values": {"sites": {"Th": {"Vzz_1e21_V_per_m2": 0.0}, "B": {"Vzz_1e21_V_per_m2": 0.76, "asymmetry": 1.0, "isotope": "11B", "quadrupole_coupling_size_MHz": 0.744, "highest_NQR_line_MHz": 0.429}}}, "structure": {"cell": {"a": 7.599}, "sites": [["Th", "4a", 0, 0, 0], ["B", "48i", 0.5, 0.1687, 0.1687]], "relaxed_in": "r²SCAN", "starting_structure": "a calculated one from the Materials Project"}, "ground_state": {"method": "r²SCAN", "program": "dft", "energy_above_hull_meV_per_atom": 27, "magnetic_order": "none"}, "notes_on_the_results": {"notes": ["By Löwdin's projections, B's p orbital along the axis of Vzz holds 0.74 electrons, and the two across it 0.81 each on average. These counts move charge from anions to cations, so they compare only between sites with like neighbours, and to about 0.03 electron. In our tests an imbalance of under 0.2 electron followed the gradient poorly.", "Where the asymmetry is near 1, Vzz's sign and axis say little."]}, "run_times": {"this_property": ["r²SCAN single point with electric field gradients, 2 runs (13 atoms): 5 s (9×9×9 k-mesh) and 7 s (12×12×12 k-mesh) on 4 vCPUs (AMD EPYC).", "r²SCAN single point (13 atoms, 9×9×9 k-mesh): 5 s on 4 vCPUs (AMD EPYC).", "Together these used 68 vCPU-seconds."]}}